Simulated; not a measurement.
{"formula": "Sc2HfFe9", "space_group": "R-3m", "property": "orbital make-up of the electronic states", "method": {"name": "r²SCAN, with Löwdin's projections of the states", "program": "our DFT code", "known_error": "In our tests on 61 crystals, our DFT code and VASP agreed within 0.05 eV on a centre and 1 point on a share nine times in ten, but another choice of orbitals often changes a share by 10 to 60% of itself, and typically moves a centre by 0.1 eV, or by 0.3 for an early metal's d and 0.7 for a metal's p."}, "notes": ["Our DFT code projects the states on free atoms' orbitals, made orthogonal by Löwdin's method, and our own script averages over energy, so counts and shares are approximate.", "A shell's centre is the mean energy of the middle 80% of its filled states, over all its element's atoms, and its marks are the means around their 10% and 90% points. Its count includes its share of the bonds, so a formally empty shell has one too.", "Energies are from the Fermi level, and states are counted down to −12 eV, or −17 for Sc 3d and Hf 5d. A shell may have gaps between its marks, so its centre is a mean and needn't be a level. Weight in a distant band can pull a mark far out, and the centre too.", "Densities of states are of both spins, and are converged to about 5%, except beside narrow peaks and in dips. Those at the Fermi level are averaged over about 0.1 eV, so beside a steep edge they take in its tail.", "The rest of the states lies in shells that aren't named, such as most elements' outer s, or in no orbital, as between the atoms. Most metals' empty p shells aren't projected on, so their neighbours' counts and shares take in part of that weight.", "The d shell of Sc is wide enough to take in part of the neighbours' states, so its weight in the filled states and at the Fermi level can be too high.", "These states are calculated without spin–orbit coupling, which would split Hf 5d.", "The remaining notes are on the crystal's structure and ground state.", "r²SCAN puts the magnetic metals Cr, Fe and Co too low in energy beside many of their compounds, so one that has been made can seem unstable, most of all where that element is among its competing phases.", "r²SCAN can give a metal moments that are too large, or that the real one lacks, and can choose the wrong order."], "values": {"filled_shells": {"Sc 3d": {"electrons_per_atom": 2.0, "centre_eV": -1.56, "lower_mark_eV": -3.8, "upper_mark_eV": -0.4}, "Hf 5d": {"electrons_per_atom": 3.1, "centre_eV": -2.34, "lower_mark_eV": -4.6, "upper_mark_eV": -0.6}, "Fe 3d": {"electrons_per_atom": 6.8, "centre_eV": -2.27, "lower_mark_eV": -4.1, "upper_mark_eV": -0.7}}, "states_at_the_fermi_level_per_eV_per_atom": 0.54, "mean_states_per_eV_per_atom_in_ranges_from_the_fermi_level": {"−1.5 to 0 eV": 1.36, "−0.3 to 0 eV": 0.58, "0 to 0.3 eV": 0.46, "0 to 1.5 eV": 0.67}, "shares_at_the_fermi_level_percent": {"Fe 3d": 62, "Sc 3d": 10, "Hf 5d": 6, "the rest": 22}, "states_at_the_fermi_level_per_eV_per_atom_of_its_element": {"Sc 3d": 0.33, "Hf 5d": 0.38, "Fe 3d": 0.44}}, "structure": {"cell": {"a": 4.942, "c": 23.974}, "sites": [["Sc", "6c", 0, 0, 0.1431], ["Hf", "3a", 0, 0, 0], ["Fe", "3b", 0, 0, 0.5], ["Fe", "6c", 0, 0, 0.3329], ["Fe", "18h", 0.1663, 0.8337, 0.2507]], "relaxed_in": "r²SCAN", "starting_structure": "a calculated one from the Alexandria database"}, "ground_state": {"method": "r²SCAN", "program": "our DFT code", "energy_above_hull_meV_per_atom": 57, "magnetic_order": "ferrimagnetic"}, "notes_on_the_results": {"notes": ["Within 1.5 eV of the Fermi level the density of states, per eV and atom and averaged over about 0.1 eV, is highest (1.86) at −0.80 eV. Within 1.5 eV of the Fermi level it is lowest (0.38) at +0.40 eV."]}, "run_times": {"this_property": ["Our DFT code, r²SCAN single point with density of states (12 atoms, 9×9×9 k-mesh, 16×16×16 k-mesh for the density of states, spin-polarised): 76 s on 16 vCPUs (AMD EPYC)."]}}